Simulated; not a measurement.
{"formula": "As2S3", "space_group": "P2_1/c", "property": "sound speeds, the Debye temperature, and rough estimates of the thermal conductivity", "method": {"name": "Christoffel's equation for sound, starting from the crystal as relaxed in LDA", "program": "dft", "run_in": "LDA", "by_quantity": ["Debye temperature, longitudinal speed of sound, transverse speed of sound: LDA, from the elastic constants"], "in_general": "The elastic constants, from strained cells in the ground state's own method, give the speeds and the Debye temperature. Cahill's model gives the conductivity of a glass, and Slack's formula a rough one for the crystal, with no scattering calculated and the anharmonicity guessed from Poisson's ratio. In our test on 51 measured crystals, with r²SCAN's elastic constants, Slack's was typically off by a factor of 2.6, either way. The ground state's own program gives the stresses. Our own scripts fit the elastic constants to them, and apply the published formulas.", "caveats": ["LDA has no long-range dispersion forces, so any speed that rests on contacts between neutral layers, chains or molecules is unsure."]}, "notes": ["LDA has no long-range dispersion forces, so any speed that rests on contacts between neutral layers, chains or molecules is unsure."], "structure": {"cell": {"a": 3.924, "b": 9.186, "c": 12.087, "beta": 108.46}, "sites": [["As", "4e", 0.1183, 0.3108, 0.2393], ["As", "4e", 0.3905, 0.175, 0.0127], ["S", "4e", 0.0803, 0.7022, 0.1193], ["S", "4e", 0.1572, 0.0918, 0.155], ["S", "4e", 0.3977, 0.6136, 0.8983]], "relaxed_in": "LDA", "starting_structure": "a measured one from the Crystallography Open Database"}, "values": {"longitudinal_sound_speed_of_a_polycrystal_in_km/s": 3.69, "shear_sound_speed_of_a_polycrystal_in_km/s": 2.22, "Debye_mean_of_the_sound_speeds_in_km/s": 2.31, "highest_sound_speed_in_any_direction_in_km/s": 5.59, "lowest_sound_speed_in_any_direction_in_km/s": 1.4, "acoustic_impedance_of_a_polycrystal_in_MRayl": 14.6, "Debye_temperature_from_the_elastic_constants_in_K": 251, "least_lattice_thermal_conductivity_at_300_K_by_Cahill's_model_in_W/(m_K)": 0.57, "lattice_thermal_conductivity_at_300_K_by_Slack's_formula_in_W/(m_K)": 1.7}, "notes_on_the_results": {"notes": ["Sound, from the elastic constants by the DFT code's LDA: in a polycrystal 3.69 km/s lengthwise and 2.22 in shear, from a bulk modulus of 28.0 GPa, a shear modulus of 19.4 GPa and a density of 3.95 g/cm³. Its acoustic impedance is 14.6 MRayl.", "The three waves' speeds in km/s are 3.16, 3.03 and 1.46 along a; 3.30, 2.06 and 1.40 along b; 5.52, 2.92 and 1.87 along c. Over all directions they range from 1.40 to 5.59.", "Debye temperature: 251 K, from a mean speed of 2.31 km/s, which is over the single crystal's directions and weights the slowest waves most.", "Cahill's model gives 0.57 W/(m K) at 300 K for the conductivity that its lattice would have as a glass, which is roughly the least that it could have.", "Slack's formula gives 1.7 W/(m K) at 300 K, for 20 atoms in the primitive cell and a Grüneisen parameter of 1.36, which is only guessed from Poisson's ratio, 0.22. No scattering of phonons was calculated."]}, "run_times": {"this_calculation": ["LDA relaxation in a fixed cell for the elastic constants, 9 runs (20 atoms, 48 k-points): from 13 s (4 steps) to 79 s (6 steps) on 16 vCPUs, summing to 6.1 min."]}}